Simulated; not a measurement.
{"property": "core-level binding energies and their shifts (XPS)", "surface": "bare Pt(111)", "species": "HfCl4 (hafnium tetrachloride), adsorbed whole. Its Hf is bonded to 2 Pt of the surface; 3 of its Cl are each bonded to 1 Pt of the surface.", "structure_from": "r²SCAN+rVV10 in our DFT code relaxed it, after a search with a learned potential. It's the lowest structure found in which the adsorbate stays whole, and its reactions, which may lead lower, weren't searched for. In that functional it lies at -2.01 eV from the clean slab and the free adsorbate.", "series": ["Core levels after adsorption of compounds of Hf on bare Pt(111), changing the ligands", "Core levels after adsorption of the compounds MCl4 on bare Pt(111), changing the central atom M", "Core levels after adsorption of HfCl4 on the close-packed faces of bare metals, changing the metal"], "slab": "The slab was cut from the bulk crystal, with 4 atomic layers. The lowest 2 are held at the bulk's places. Here its cell has 64 Pt, Hf and 4 Cl in all, on 1.07 nm², which makes 0.94 of the added species per nm².", "definition": "A binding energy is the energy that takes one electron out of that atom's core shell, with the other electrons relaxed and the nuclei held, as in the main line of an X-ray photoelectron spectrum (XPS). It counts from the Fermi level. For a shift from a gas, the clean face's work function is added. A shift is this line less the other, so that a positive one is a higher binding energy. Its initial-state part is the change in the depth of the shell's Kohn–Sham level without a hole, and its final-state part is the rest, which is negative where the hole is better screened. Satellites, multiplets and vibrations are left out.", "method": "Plane-wave PAW DFT in VASP 6.6.1, in r²SCAN, RPBE and PBEsol, all on that one structure, with a cutoff of 450 eV, real-space projectors, Gaussian smearing of 0.15 eV, a Γ-centred 3×3 mesh, and the Coulomb kernel cut off across the vacuum. The PAW files are Pt, Hf_sv_GW and Cl_GW. Each energy is the difference of two self-consistent total energies, with and without the hole (ΔSCF). The hole is spherical and has no spin, and the rest of the core is frozen. The runs have no spin. The electron goes to the Fermi level. Our own classical correction, for a charge and its mirror image with the calculated dipole, takes out the repulsion of the hole's periodic images. Charges are Bader's, from critic2, and count the hole's own. They're only a rough guide to a shift, since a hole makes its atom's basin swell, and the border between two atoms of one element moves easily. So a species' gain of Bader electrons overstates what the hole draws from the slab, most of all where its atom is bonded to the surface. A bond here is a distance within about 0.4 Å of the sum of two covalent radii.", "scale": "The calculation gives only differences, so each functional is made to match one measured line of each element, which no shift depends on: Hf 4f7/2 at 14.2 eV from the Fermi level in hafnium (as given by the X-Ray Data Booklet); Cl 2p3/2 at 207.39 eV in HCl gas (as given by Beach, 1985); Pt 4f7/2 at 71.07 eV from the Fermi level in platinum (as given by NIST Technical Note 1289).", "known_errors": "Our lab check was on faces of metals, clean and with atoms or small molecules. r²SCAN missed 19 measured shifts of the substrate's own top atoms by 0.07 eV on average, or 20% of their mean size (RPBE by 0.06 eV and PBEsol by 0.06 eV), and by 0.1 at most, and had the right sign in 15 of the 15 of 0.2 eV or more. It missed 34 binding energies by 0.20 eV on average, or 0.05% (RPBE by 0.26 eV and PBEsol by 0.27 eV), and by 0.7 at most. In a change of those from one species or surface to another it missed by 0.29 eV, or 23% of the changes' mean size. That met our own marks. It had no case like this one, with such a species on this sort of substrate, so these values' errors may be larger. A transition metal's own line in a compound is less sure: r²SCAN missed 6 measured shifts of Ti, Cr, Fe and Co between gases by 0.45 eV on average, or 18% (HSE06 by 0.30 eV). The scale of Hf is set in a metallic crystal, and carries over to other materials less well. On such scales r²SCAN's binding energies of gases were off from measurements by -0.1 to +0.1 eV for Sn, -1.2 to -0.3 eV for Ti, -1.1 to -0.3 eV for Cr, +0.3 to +0.4 eV for Fe and +0.2 to +0.9 eV for Co (at most 0.3%), and no other element was tested. A distance between such a line and another element's has that error too, and shifts between like compounds should be surer. On the molecules by which we chose the PAW files, r²SCAN's shifts differed on average from those of all-electron PySCF, whose whole core relaxes, by 0.04 eV for Hf (2%; 3 molecules; 0.25 eV in the final-state part alone), 0.09 eV for Cl (3%; 7 molecules; 0.03 eV in the final-state part alone) and 0.03 eV for Pt (2%; 3 molecules; 0.05 eV in the final-state part alone). In tests on Al, Cu or Ru, a line moved by 0.02 eV on average and 0.07 at most with the holes twice as far apart, at the same coverage (6 holes, in PBEsol); by 0.01 eV on average and 0.02 at most with a finer k-mesh (6 holes, in PBEsol); by 0.04 eV on average and 0.14 at most with a cutoff of 600 eV and exact projectors (6 holes, in r²SCAN). At the top of a tall species the holes' distance moved one by 0.11 eV. No thicker slab of a metal was tested. No shift of a surface species from a free molecule was checked against measurements, and such a one also has the error of the face's vacuum level. The lines are for this coverage, and include the field of the species in the other cells. In three PBEsol tests outside metals, a quarter of the coverage moved a line by 0.14 to 0.37 eV, or 14 to 27% of the species' change to the vacuum level. A line also depends on its structure: bonds 0.02 Å shorter moved one molecule's Hf 4f by 0.22 eV.", "substrate": {"about": "Its own lines are of a hole in a supercell of 64 atoms of the bulk crystal, at the slab's calculated lattice. The scales' crystals have lattices of their own, so even a pure metal's line can differ a little from the one that sets its scale.", "binding_energy_eV": {"Pt 4f7/2": {"r²SCAN": 71.06, "RPBE": 71.06, "PBEsol": 71.06}}, "clean_face's_work_function_eV": {"r²SCAN": 5.79, "RPBE": 5.53, "PBEsol": 5.84}, "work_function_with_the_species_in_r²SCAN_eV": 5.86}, "lines": [{"line": "Hf 4f7/2", "atom": "Hf1", "which_is": "Hf in HfCl4, bonded to 4 Cl, and to 2 Pt of the surface", "atoms_like_it_with_itself": 1, "bond_lengths_ang": {"Cl": [2.33, 2.45, 2.51, 2.51], "surface Pt": [2.52, 2.95]}, "height_over_the_clean_face's_outermost_heavy_atom_ang": 2.4, "binding_energy_eV": {"r²SCAN": 15.83, "RPBE": 15.66, "PBEsol": 15.54}, "shifts": [{"from": "free HfCl4's Hf bonded to 4 Cl", "eV": {"r²SCAN": -2.66, "RPBE": -2.72, "PBEsol": -2.51}, "initial-state_part_in_r²SCAN_eV": -0.02, "final-state_part_in_r²SCAN_eV": -2.64}], "in_r²SCAN": {"bader_charge_without_and_with_the_hole_e": [2.23, 2.07], "species'_gain_of_bader_electrons_with_the_hole": 0.93, "correction_for_the_hole's_images_already_included_eV": -0.01}}, {"line": "Cl 2p3/2", "atom": "Cl2", "which_is": "Cl in HfCl4, bonded to Hf, and to Pt of the surface", "atoms_like_it_with_itself": 3, "bond_lengths_ang": {"Hf": [2.51], "surface Pt": [2.42]}, "height_over_the_clean_face's_outermost_heavy_atom_ang": 2.5, "binding_energy_eV": {"r²SCAN": 198.01, "RPBE": 198.08, "PBEsol": 198.09}, "shifts": [{"from": "free HfCl4's Cl bonded to Hf", "eV": {"r²SCAN": -2.33, "RPBE": -2.42, "PBEsol": -2.21}, "initial-state_part_in_r²SCAN_eV": 0.51, "final-state_part_in_r²SCAN_eV": -2.84}], "in_r²SCAN": {"bader_charge_without_and_with_the_hole_e": [-0.49, 0.01], "species'_gain_of_bader_electrons_with_the_hole": 0.59, "range_of_the_like_atoms'_initial-state_shifts_from_this_one_eV": [-0.05, 0.0], "correction_for_the_hole's_images_already_included_eV": -0.02}}, {"line": "Cl 2p3/2", "atom": "Cl3", "which_is": "Cl in HfCl4, bonded to Hf", "atoms_like_it_with_itself": 1, "bond_lengths_ang": {"Hf": [2.33]}, "height_over_the_clean_face's_outermost_heavy_atom_ang": 4.1, "doubt": "The hole draws much of an electron from the slab, although it lies over 4 Å above the surface. That state may be weak in a spectrum, whose main line would then lie higher.", "binding_energy_eV": {"r²SCAN": 198.04, "RPBE": 198.11, "PBEsol": 198.08}, "shifts": [{"from": "free HfCl4's Cl bonded to Hf", "eV": {"r²SCAN": -2.31, "RPBE": -2.38, "PBEsol": -2.22}, "initial-state_part_in_r²SCAN_eV": -0.42, "final-state_part_in_r²SCAN_eV": -1.89}], "in_r²SCAN": {"bader_charge_without_and_with_the_hole_e": [-0.59, 0.06], "species'_gain_of_bader_electrons_with_the_hole": 0.61, "correction_for_the_hole's_images_already_included_eV": -0.13}}, {"line": "Pt 4f7/2", "atom": "Pt4", "which_is": "surface Pt bonded to 9 Pt, and to Cl and Hf of the species", "atoms_like_it_with_itself": 1, "bond_lengths_ang": {"Pt": "2.75 to 2.93", "species Cl": [2.55], "species Hf": [2.95]}, "height_over_the_clean_face's_outermost_heavy_atom_ang": 0.1, "binding_energy_eV": {"r²SCAN": 70.98, "RPBE": 70.95, "PBEsol": 70.95}, "shifts": [{"from": "the substrate's own line", "eV": {"r²SCAN": -0.08, "RPBE": -0.12, "PBEsol": -0.11}, "initial-state_part_in_r²SCAN_eV": -0.2, "final-state_part_in_r²SCAN_eV": 0.12}], "in_r²SCAN": {"bader_charge_without_and_with_the_hole_e": [-0.06, 0.01], "correction_for_the_hole's_images_already_included_eV": 0.0}}, {"line": "Pt 4f7/2", "atom": "Pt5", "which_is": "surface Pt bonded to 9 Pt, and to Cl of the species", "atoms_like_it_with_itself": 2, "bond_lengths_ang": {"Pt": "2.77 to 2.85", "species Cl": [2.42]}, "height_over_the_clean_face's_outermost_heavy_atom_ang": 0.1, "binding_energy_eV": {"r²SCAN": 71.09, "RPBE": 71.06, "PBEsol": 71.06}, "shifts": [{"from": "the substrate's own line", "eV": {"r²SCAN": 0.03, "RPBE": 0.0, "PBEsol": 0.0}, "initial-state_part_in_r²SCAN_eV": -0.03, "final-state_part_in_r²SCAN_eV": 0.06}], "in_r²SCAN": {"bader_charge_without_and_with_the_hole_e": [0.05, 0.09], "correction_for_the_hole's_images_already_included_eV": 0.0}}, {"line": "Pt 4f7/2", "atom": "Pt6", "which_is": "surface Pt bonded to 9 Pt, and to Hf of the species", "atoms_like_it_with_itself": 1, "bond_lengths_ang": {"Pt": "2.71 to 2.93", "species Hf": [2.52]}, "height_over_the_clean_face's_outermost_heavy_atom_ang": 0.1, "binding_energy_eV": {"r²SCAN": 71.44, "RPBE": 71.37, "PBEsol": 71.34}, "shifts": [{"from": "the substrate's own line", "eV": {"r²SCAN": 0.38, "RPBE": 0.31, "PBEsol": 0.27}, "initial-state_part_in_r²SCAN_eV": -0.09, "final-state_part_in_r²SCAN_eV": 0.47}], "in_r²SCAN": {"bader_charge_without_and_with_the_hole_e": [-0.38, -0.29], "correction_for_the_hole's_images_already_included_eV": 0.0}}], "agreement_of_the_functionals": {"shifts_whose_sign_they_agree_on": 4, "shifts_whose_sign_they_disagree_on": 0, "other_shifts_within_0.1_eV_of_zero_in_one_or_more": 2, "their_mean_span": "0.13 eV, or 10% of the shifts' mean size"}, "clean_face's_top_atoms'_binding_energies_in_r²SCAN_eV": ["Pt bonded to 9 Pt, 0.0 Å deep: 70.72", "Pt bonded to 12 Pt, 2.3 Å deep: 71.01"], "structure": {"about": "In Å, with z along the outward normal. The atoms with lines are numbered, and the rest of the species and the slab's nearest atoms follow.", "cell_ang": [[11.102, 0.0, 0.0], [-5.551, 9.615, 0.0], [0.0, 0.0, 21.0]], "atoms": ["Hf1 0.00 0.00 0.00", "Cl2 -2.26 1.09 0.15", "Cl3 0.79 1.37 1.71", "Pt4 -0.96 -1.64 -2.26", "Pt5 1.89 -1.59 -2.26", "Pt6 0.51 0.90 -2.30", "Cl 2.06 -1.42 0.15", "Cl -1.22 -2.11 0.23", "Pt -2.34 0.86 -2.26", "Pt 1.87 3.25 -2.36", "Pt -2.33 -4.01 -2.39", "Pt -0.91 3.27 -2.38", "Pt 3.26 0.87 -2.38", "Pt 3.26 -3.99 -2.37", "Pt 4.65 -1.57 -2.38", "Pt 0.46 -4.02 -2.39", "Pt -3.74 -1.59 -2.38", "Pt 1.86 1.64 -4.65", "Pt -2.28 -0.74 -4.59", "Pt -0.91 -3.14 -4.65", "Pt 0.47 -0.77 -4.57", "Pt -0.91 1.64 -4.62", "Pt 1.86 -3.14 -4.62", "Pt 3.24 -0.76 -4.63"]}, "run_times": ["the ground state of a slab in VASP, in PBEsol and then RPBE and then r²SCAN (69 atoms): 3,431 s on 16 vCPUs (Intel Xeon).", "a core hole of a slab in VASP, in PBEsol and then RPBE and then r²SCAN, 6 runs (69 atoms): 1,555 to 3,297 s each on 16 vCPUs (AMD EPYC, Intel Xeon)."]}